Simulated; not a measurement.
{"formula": "VFe4Pd15", "space_group": "P4/mmm", "property": "Bader charges", "method": {"name": "r²SCAN, with Bader's analysis of the density", "program": "our DFT code", "known_error": "In our tests on over 100 crystals, our DFT code's and VASP's mean charges of an element differed by 0.01 e in the median, and by about 0.3 e at most, in perchlorates, where our DFT code's match a calculation with all the electrons."}, "notes": ["Sites are numbered by element in the order of the structure's list, and are given only where an element's atoms differ by 0.05 e or more.", "A Bader charge is not an oxidation state: in a salt it's usually smaller, and in an alloy it also counts how the atoms share the space.", "Our own script averages the atoms' charges, and gives any maximum of the density on a bond between two like atoms of a non-metal or metalloid to those atoms.", "Electrons between the atoms, as in an electride, count as an atom's unless the density has a maximum there.", "The remaining notes are on the crystal's structure and ground state.", "r²SCAN puts the magnetic metals Cr, Fe and Co too low in energy beside many of their compounds, so one that has been made can seem unstable, most of all where that element is among its competing phases.", "r²SCAN can give a metal moments that are too large, or that the real one lacks, and can choose the wrong order."], "structure": {"cell": {"a": 3.858, "c": 19.37}, "sites": [["V", "1a", 0, 0, 0], ["Fe", "2g", 0, 0, 0.2008], ["Fe", "2g", 0, 0, 0.4], ["Pd", "1c", 0.5, 0.5, 0], ["Pd", "2e", 0, 0.5, 0.5], ["Pd", "2h", 0.5, 0.5, 0.2006], ["Pd", "2h", 0.5, 0.5, 0.4004], ["Pd", "4i", 0, 0.5, 0.1002], ["Pd", "4i", 0, 0.5, 0.3006]], "relaxed_in": "r²SCAN", "starting_structure": "a calculated one from the Alexandria database"}, "values": {"mean_charges_e": {"V": 1.29, "Fe": 0.84, "Pd": -0.31}, "charges_of_unlike_sites_e": {"Pd1": -0.41, "Pd2": -0.28, "Pd3": -0.29, "Pd4": -0.28, "Pd5": -0.35, "Pd6": -0.28}, "mean_basin_volumes_Å3": {"V": 10.1, "Fe": 10.8, "Pd": 15.7}}, "ground_state": {"method": "r²SCAN", "program": "our DFT code", "energy_above_hull_meV_per_atom": 7, "magnetic_order": "ferromagnetic"}, "run_times": {"this_property": ["Our DFT code, r²SCAN single point with Bader charges (20 atoms, 864 k-points, spin-polarised): 2.0 min on 16 vCPUs (AMD EPYC)."]}}